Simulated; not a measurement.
{"formula": "Ca6AgGa2", "space_group": "P4_2/mnm", "property": "optical response and colour of a metal", "method": {"name": "r²SCAN", "program": "dft", "known_error": "In our tests on 21 metals, its reflectance near 633 nm missed the measured one by 4 percentage points in the median, but by 19 to 28 in copper, TiN and AuAl₂, and in an earlier test by 38 in VN."}, "notes": ["The spectrum is that of independent particles, without local fields or spin–orbit coupling. The free electrons' damping isn't calculated, but taken as 0.1 eV. The transitions between bands are smeared by 0.1 eV, and their lifetimes, which would smooth peaks and dips, are left out.", "A reflectance is a flat surface's at normal incidence, and the colour is that of its mirror reflection in daylight. They and ε are means over polarisations. The film is free-standing and has that mean ε, and the sunlight is AM1.5G. The sphere is far smaller than the wavelength, and a value for a range is a mean over photon energy.", "The lowest plasmon is taken as the first energy at which ε₁ rises through zero with an ε₂ under 2, or under 5 if that zero is sharp. The strongest peak of energy loss can lie far higher. Over 8 eV ε₁ often grazes zero, so the plasmon can be many eV wide, and another zero could have counted. Its energy hasn't been tested against measurement."], "values": {"unscreened_plasma_energy_of_free_electrons_eV": 1.77, "least_unscreened_plasma_energy_over_polarisations_eV": 1.32, "polarisation_of_plasmon_and_onset": "across c", "lowest_plasmon_eV": 10.57, "interband_onset_eV": null, "reflectance_percent": {"450 nm": 66, "550 nm": 66, "633 nm": 69, "650 nm": 69}, "permittivity_at_633_nm": {"ε1": -11, "ε2": 13}, "interband_ε2": {"0.5 eV": 60, "0.75 eV": 58, "1 eV": 56, "1.25 eV": 36, "1.5 eV": 25, "2 eV": 12, "3 eV": 3.7, "5 eV": 3.9}, "plasmonic_quality_−ε1/ε2_at_633_nm": 0.89, "colour_CIELAB": {"L*": 85, "a*": 2, "b*": 2, "C*": 2}, "sunlight_absorbed_by_an_opaque_piece_percent": 34, "daylight_through_a_10_nm_film_percent": 38, "width_of_hyperbolic_range_eV": 0.0, "absorption_of_a_small_sphere_in_water_um2_per_um3": {"400 to 700 nm": 36, "700 to 1350 nm": 4.4}, "mean_interband_ε2_from_800_to_2500_nm": 46}, "structure": {"cell": {"a": 10.041, "c": 5.247}, "sites": [["Ca", "4f", 0.3817, 0.3817, 0], ["Ca", "8i", 0.0335, 0.301, 0], ["Ag", "2a", 0, 0, 0], ["Ga", "4g", 0.287, 0.713, 0]], "relaxed_in": "r²SCAN", "starting_structure": "a calculated one from the Alexandria database"}, "ground_state": {"method": "r²SCAN", "program": "dft", "energy_above_hull_meV_per_atom": 45, "magnetic_order": "none"}, "notes_on_the_results": {"notes": ["The free electrons' plasma energy is 1.77 eV (2.0 across c and 1.3 along c). The plasmon is given for light polarised across c, where the crystal conducts best. That polarisation's ε₁ first rises through zero at 0.17 eV, but with an ε₂ of 87 that is too damped to count as a plasmon. The lowest zero that is sharp, or has little loss, is the plasmon at 10.57 eV.", "Up to 8 eV, the mean ε₂ of the transitions between bands has a local peak of 66 at 0.4 eV. For light polarised across c, the ε₂ of the transitions between bands is already over 1 at 0.3 eV, the lowest energy that is looked at, so no onset is given. A clear window, in which it stays under 1 just above the plasmon, is looked for only where the plasmon lies under 5 eV.", "Between 0.5 and 5 eV, a small sphere of it in water absorbs with its most prominent peak at 3.18 eV, where its cross-section for each volume is 93 μm² per μm³ and ε is −3.1 + 3.2i for the polarisation that absorbs most. The sphere's plasmon needs ε₁ near −3.5 and a small ε₂."]}, "run_times": {"this_property": ["r²SCAN single point with independent-particle optics (18 atoms, 108 k-points, 309 bands, k·p interpolation between the k-points): 5.4 min on 4 vCPUs (Intel Xeon)."]}}